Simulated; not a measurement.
{"material": "amorphous B₇₀N₃₀ at 2.230 g/cm³", "family": "covalent amorphous films", "design": {"base": "B", "second": "N", "second_percent": 30, "third": null, "third_percent": 0, "fourth": null, "fourth_percent": 0, "packing": 72}, "nominal_atomic_percent": {"B": 70.0, "N": 30.0}, "method": "One cell of this glass, which learned potentials quenched from the melt and DFT then relaxed. One cell's values scatter about the glass's. Springs hindered gas molecules from forming while it was hot, and where there is Si they also hinder any O from bonding to C or H. The density is an input. So fast a quench leaves far more dangling bonds than a real film has, and the composition may really crystallise or unmix. VASP then calculated the cells in r²SCAN+rVV10 at one k-point, without spin. A cell counts as relaxed if no force is over 0.15 eV/Å. A learned potential proposes how the ions follow a strain or a field, and directions in which it slides are pinned. That can leave one cell's modulus a fifth too high. The moduli are Voigt's averages, an upper bound. Neighbours are counted within 0.4 Å of the sum of their covalent radii but not across four-membered rings, and their means are over the atoms other than hydrogen. The mean bond length averages each kind of bond's median, and leaves out bonds to hydrogen. The formation energy is from the elements' crystals and molecules, whose runs had their own cutoff and k-meshes, with no correction. The electrons' responses are plain r²SCAN's. The spectrum is of independent electrons on a finer mesh, with the empty bands raised by HSE06's shift. The index is at 633 nm, from ε∞ in a finite field, with that spectrum's dispersion. A defect's absorption can pull a cell's index below √ε∞.", "check_against_measurements": {"summary": "Against measurements on deposited films, at their measured densities, this method's mean error, and its root-mean-square error in a change, were: Young's modulus 15% high and 31% (9 cases, and 4 with no value); index 31% high and 76% (10 cases, and 7 with no value); dielectric constant κ 4% low and 23% (13 cases, and 1 with no value). Over amorphous materials of all sorts, they were 1% high and 2% for 50 bond lengths, and 1% high and 13% for 53 coordination numbers. The index did no better than predicting no change. No formation energy or thermal conductivity was compared.", "properties": {"Young's modulus": {"bar": "missed, with an error in a change of 31%, against a bar of 22% and 143% for predicting no change", "least_change_taken_as_resolved": "37%"}, "dielectric constant κ": {"bar": "missed, with an error in a change of 23%, against a bar of 15% and 40% for predicting no change", "least_change_taken_as_resolved": "27%"}, "mean bond length": {"bar": "missed, with an error in a change of 2.7% among films, against a bar of 2% and 22% for predicting no change", "least_change_taken_as_resolved": "4%"}, "mean coordination number": {"bar": "missed, with an error in a change of 13% (15% among films), against a bar of 10% and 69% for predicting no change", "least_change_taken_as_resolved": "17%"}}, "failed": {"refractive index": "an error in a change of 76%, against a bar of 3.5% and 18% for predicting no change"}}, "atoms_in_the_cell": {"B": 70, "N": 30}, "density_g_per_cm3": 2.23, "youngs_modulus_gpa": 200.436, "mean_coordination": 3.94, "mean_bond_length_angstrom": 1.63, "formation_energy_ev_per_atom": -0.433, "pressure_gpa": -0.113, "bulk_modulus_gpa": 129.938, "shear_modulus_gpa": 80.632, "failures": [], "structure_from_the_learned_potential": {"cubic_cell_side_angstrom": 9.57, "positions_angstrom": {"B": [[5.465, 8.451, 9.029], [1.056, 2.442, 8.259], [2.68, 3.788, 3.514], [7.103, 2.879, 6.648], [0.586, 9.34, 7.373], [8.584, 5.089, 5.226], [1.437, 0.727, 8.73], [2.833, 4.992, 7.667], [8.686, 2.507, 8.518], [3.311, 0.334, 1.704], [8.403, 0.324, 5.106], [0.245, 1.805, 0.015], [0.443, 6.292, 7.056], [1.384, 4.817, 0.323], [5.298, 0.152, 4.578], [8.886, 8.4, 4.091], [2.929, 8.316, 0.949], [7.315, 2.588, 9.473], [2.629, 1.461, 2.759], [5.797, 4.28, 8.562], [1.338, 5.685, 8.443], [6.391, 2.055, 5.392], [7.556, 4.091, 3.07], [3.827, 5.011, 5.341], [4.389, 5.656, 0.54], [4.439, 7.406, 0.61], [5.873, 0.482, 0.424], [0.09, 6.84, 8.654], [8.851, 5.28, 1.283], [1.426, 7.571, 4.79], [0.338, 1.192, 3.408], [9.241, 7.822, 7.307], [0.189, 3.504, 3.736], [5.374, 0.054, 7.029], [3.649, 8.415, 8.88], [3.84, 8.007, 3.706], [3.716, 9.439, 7.307], [6.321, 5.114, 6.387], [6.203, 2.09, 3.655], [1.112, 6.646, 0.409], [1.707, 4.003, 8.518], [1.102, 1.327, 6.9], [4.766, 6.656, 7.121], [6.095, 7.989, 7.368], [3.717, 3.126, 1.156], [4.56, 0.416, 8.742], [4.722, 5.121, 3.014], [5.802, 8.402, 1.233], [3.077, 7.897, 7.229], [3.16, 4.208, 9.392], [9.026, 1.244, 6.386], [5.068, 0.365, 1.994], [2.919, 0.343, 9.54], [8.2, 7.707, 0.859], [0.164, 8.602, 8.825], [2.201, 9.503, 6.6], [8.469, 0.701, 0.252], [6.078, 6.036, 4.734], [6.856, 6.357, 2.358], [1.417, 7.859, 6.454], [0.26, 2.836, 1.394], [1.447, 4.638, 5.529], [5.828, 3.668, 1.459], [4.287, 1.397, 0.667], [4.24, 8.408, 2.106], [4.383, 5.289, 8.501], [1.838, 0.892, 5.299], [7.647, 7.949, 6.548], [4.58, 8.229, 6.336], [1.496, 7.456, 2.81]], "N": [[4.622, 8.491, 4.821], [1.723, 7.53, 1.405], [7.952, 8.497, 5.216], [5.769, 6.068, 3.358], [2.733, 4.802, 6.2], [8.535, 4.081, 4.194], [0.315, 4.302, 1.189], [2.898, 2.832, 2.433], [8.29, 2.265, 7.148], [6.526, 3.18, 2.717], [3.79, 4.624, 3.956], [6.302, 3.563, 0.123], [7.015, 7.591, 1.666], [7.284, 5.748, 5.511], [0.212, 5.254, 6.017], [7.735, 5.249, 2.17], [6.485, 4.059, 7.301], [8.891, 0.252, 3.706], [5.716, 0.862, 5.801], [0.07, 2.435, 2.727], [5.535, 0.876, 3.324], [1.731, 1.119, 3.949], [9.011, 6.509, 0.487], [4.716, 4.619, 1.628], [0.322, 7.443, 3.754], [8.758, 8.878, 0.274], [5.044, 5.716, 5.818], [7.158, 1.23, 0.328], [2.527, 7.457, 3.851], [1.452, 3.93, 4.262]]}}, "structure_relaxed_by_dft": {"cubic_cell_side_angstrom": 9.57, "positions_angstrom": {"B": [[5.434, 8.468, 9.004], [0.99, 2.442, 8.273], [2.772, 3.792, 3.474], [7.06, 2.853, 6.654], [0.563, 9.34, 7.38], [8.673, 5.085, 5.24], [1.37, 0.762, 8.769], [2.942, 4.862, 7.654], [8.628, 2.536, 8.481], [3.291, 0.293, 1.705], [8.389, 0.318, 5.103], [0.162, 1.868, 0.035], [0.496, 6.333, 7.01], [1.275, 4.746, 0.294], [5.254, 0.141, 4.562], [8.86, 8.426, 4.079], [2.892, 8.301, 0.945], [7.277, 2.592, 9.474], [2.638, 1.433, 2.747], [5.822, 4.287, 8.604], [1.347, 5.706, 8.511], [6.298, 2.069, 5.409], [7.574, 4.136, 3.12], [3.928, 4.966, 5.344], [4.497, 5.746, 0.578], [4.441, 7.452, 0.578], [5.825, 0.471, 0.393], [0.068, 6.839, 8.634], [8.815, 5.32, 1.31], [1.407, 7.51, 4.78], [0.329, 1.206, 3.392], [9.233, 7.829, 7.282], [0.262, 3.529, 3.731], [5.377, 9.546, 6.977], [3.579, 8.387, 8.866], [3.82, 7.949, 3.681], [3.687, 9.417, 7.32], [6.41, 5.094, 6.424], [6.129, 2.136, 3.676], [1.019, 6.731, 0.425], [1.732, 4.007, 8.511], [1.094, 1.283, 6.957], [4.871, 6.619, 7.121], [6.066, 7.949, 7.354], [3.587, 2.9, 1.004], [4.483, 0.379, 8.742], [4.819, 5.26, 3.07], [5.792, 8.435, 1.225], [3.008, 7.876, 7.237], [3.252, 4.108, 9.322], [9.045, 1.255, 6.385], [5.031, 0.37, 1.982], [2.837, 0.3, 9.558], [8.175, 7.737, 0.863], [0.142, 8.591, 8.816], [2.176, 9.488, 6.553], [8.433, 0.708, 0.255], [6.183, 6.076, 4.824], [6.874, 6.424, 2.419], [1.392, 7.834, 6.43], [0.191, 2.853, 1.407], [1.54, 4.616, 5.523], [5.837, 3.792, 1.527], [4.22, 1.328, 0.623], [4.22, 8.381, 2.086], [4.358, 5.286, 8.519], [1.907, 0.724, 5.206], [7.643, 7.944, 6.523], [4.496, 8.166, 6.304], [1.478, 7.43, 2.83]], "N": [[4.574, 8.473, 4.806], [1.696, 7.506, 1.411], [7.886, 8.504, 5.18], [5.852, 6.183, 3.474], [2.829, 4.74, 6.2], [8.614, 4.112, 4.187], [0.287, 4.335, 1.218], [2.941, 2.823, 2.379], [8.285, 2.296, 7.1], [6.504, 3.252, 2.776], [3.892, 4.625, 3.953], [6.292, 3.589, 0.187], [7.009, 7.637, 1.677], [7.383, 5.727, 5.574], [0.311, 5.245, 6.02], [7.746, 5.304, 2.221], [6.501, 4.049, 7.352], [8.87, 0.283, 3.702], [5.677, 0.842, 5.805], [0.084, 2.458, 2.739], [5.482, 0.906, 3.316], [1.725, 1.091, 3.896], [8.973, 6.524, 0.481], [4.877, 4.875, 1.671], [0.304, 7.454, 3.755], [8.758, 8.894, 0.288], [5.137, 5.686, 5.861], [7.107, 1.219, 0.276], [2.521, 7.361, 3.85], [1.543, 3.93, 4.244]]}}, "run_times": ["melt and quenches on learned NEPs in LAMMPS, and an anneal on PET-MAD-S 1.6, 6 runs (100 atoms): 4,762 to 5,986 s each on 4 vCPUs (AMD EPYC).", "r²SCAN+rVV10 relaxation in VASP, 4 runs (100 atoms): 394 to 806 s each on 16 vCPUs (AMD EPYC, Intel Xeon).", "r²SCAN response to a field in VASP, 3 runs (100 atoms): 722 to 1,315 s each on 16 vCPUs (AMD EPYC, Intel Xeon).", "r²SCAN+rVV10 force constants in VASP, 3 runs (100 atoms): 449 to 705 s each on 16 vCPUs (AMD EPYC).", "r²SCAN+rVV10 elastic constants in VASP, 4 runs (100 atoms): 981 to 1,826 s each on 16 vCPUs (AMD EPYC).", "HSE06 levels in VASP, 3 runs (100 atoms): 64 to 85 s each on 16 vCPUs (AMD EPYC).", "r²SCAN optical spectrum in VASP, 3 runs (100 atoms): 141 to 306 s each on 16 vCPUs (AMD EPYC, Intel Xeon)."]}